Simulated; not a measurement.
{"step": "TiI4* → TiI3* + I*", "face": "C54-TiSi₂(131)", "about": "Part of a network of reactions for the thermal atomic layer deposition of TiSi2 on itself. The slab was cut from the crystal at rev-vdW-DF2's lattice (a = 4.805, b = 8.267, c = 8.541 Å), and is 7.5 Å thick, with its lowest 50% of atoms held and Si and Ti outermost. In rev-vdW-DF2 its surface energy is 10% above that of the lowest face that was tried, (111), at chemical potentials midway between those of the film's equilibria with its two neighbouring solids. In rev-vdW-DF2's tests of this slab with Cl, CO and an adatom, a finer k-mesh than the energies' moved an energy of adsorption by up to 0.01 eV (0.8%), a wider cell (where the site was the same) by 0.008 eV (0.5%), and more held layers by 0.01 eV (0.7%), where the percentages are of those energies' mean size. By rev-vdW-DF2's static energies this ending would take up more Si even at the film's Si-poor limit, so a lone fragment here binds to a face that would probably be partly covered. The film is taken to be this form of the crystal, though it may grow in another, or be amorphous.", "method": "Plane-wave PAW DFT in our DFT code. rev-vdW-DF2 made the structures and vibrations, from starts that learned potentials proposed, and r²SCAN+rVV10, optB88-vdW and RPBE are single points on those structures. optB88-vdW is close kin to rev-vdW-DF2, so their agreement shows little, and RPBE has no dispersion, so it binds large fragments too weakly. A star marks what is adsorbed. Each fragment is alone in its cell on a clean face, where a film that grows is crowded and rough. Energies are electronic, with no zero-point energy unless they say so. The slab is Ti24Si48, with its lowest 36 atoms held, in a cell of 1.11 nm² by 25 Å, with a dipole correction. Its k-mesh is 2×2 shifted for structures and 3×3 shifted for energies, which are extrapolated from a Gaussian smearing of 0.2 eV. Each energy had a search for lower electronic states. rev-vdW-DF2's also tested for a magnet, and the other methods have spin only where it found one. Wavenumbers are with the slab held still, so by the reduced mass the stretch of a bond to one of its atoms is too low, by up to about half where that atom is much the lighter. Reactants and products are each at their lowest found, and apart, from runs that aren't among those timed here. For a metal complex that any cycle doses, a whole silane, H2, O2, O3 and N2O, that is only among the forms in which it lands from the gas. Free molecules and solids were relaxed in rev-vdW-DF2 too, in cells and meshes of their own, and each method has one cutoff for them and the slab. Atoms count as bonded within 1.22 times the sum of their covalent radii plus 0.1 Å, and hollows of different stacking aren't told apart.", "search": "The learned potential PET-MAD began 18 scans and 40 guesses with the bonds half made, and refined the lowest, which it also tried at 24 other places. Another learned potential climbed from 32 copies of the lowest tops. DFT tried 4 of the lowest paths, and a lower one may exist. Moves between sites and conformers are taken to be faster than the step. One calculator jumped between all these structures, which is the likely cause of any warning on its trajectory's energy.", "known_errors": ["Against 15 barriers of small molecules on Ru, Rh, Ir and NiAl, derived from measurements (three are those of functionals that match molecular beams, one of them RPBE), the mean absolute error was 0.41 eV (46% of the mean size) in rev-vdW-DF2, 0.50 (55%) in r²SCAN+rVV10, 0.35 (39%) in optB88-vdW and 0.16 (18%) in RPBE. On average rev-vdW-DF2 put the 7 from the gas 0.56 eV (77%) too low, the 5 splittings on the surface 0.29 eV (31%) too low and the 3 recombinations 0.28 eV (22%) too high. In rev-vdW-DF2, 29 differences between them of over 0.2 eV (0.87 on average) were 58% off, and 86% had the right sign. So rev-vdW-DF2 missed our pass mark (0.2 eV and 25%, with differences under 50% off and 85% right in sign). RPBE met it. Trends between faces are barely tested. No measured case had a halogen, a precursor or a large ligand, or was on Mo or a silicide.", "In all 26 whole reactions that were checked against tabulated enthalpies (of metal halides, carbonyls and RuO₄), all four methods put the way from the gaseous precursor to the film too far uphill, by a mean 1.6 to 1.9 eV a molecule (47% to 57% of the mean size). Their spread doesn't show this error, and how it's shared among the steps is unknown.", "A random 162 steps were searched again on PET-MAD alone, about three times as hard and from another seed. In rev-vdW-DF2 its top was over 0.1 eV lower (about 14% of a typical barrier) in 24, and that much higher in 11. Only 10 of the lower ones were converged saddles that lead to the products, and those were at most 0.5 eV lower.", "As a test of the program alone, VASP made r²SCAN+rVV10 single points on the same structures for 1099 steps of smaller fragments without spin. Its barriers differed from our DFT code's by a mean 0.004 eV (0.6% of their mean size), and by at most 0.03."], "outcome": "The top is a saddle that was converged on DFT's forces, with a negative curvature along its mode. DFT relaxations from its two sides gave the structures before and after it. Those could stop at 0.05 eV/Å, so either may be a shelf and no true minimum.", "top_above_the_reactants_eV": {"rev-vdW-DF2": 0.04, "r²SCAN+rVV10": 0.05, "optB88-vdW": 0.01, "RPBE": 0.0, "range": "0.05 eV, of values near zero (0.04 eV without RPBE)"}, "top_above_the_free_molecule_eV": {"rev-vdW-DF2": -4.02, "r²SCAN+rVV10": -4.19, "optB88-vdW": -3.94, "RPBE": -1.98, "range": "2.21 eV, 63% of their mean size (0.25 eV without RPBE)", "signs": "agree"}, "reaction_energy_eV": {"rev-vdW-DF2": -0.58, "r²SCAN+rVV10": -0.61, "optB88-vdW": -0.66, "RPBE": -0.87, "range": "0.29 eV, 43% of their mean size (0.08 eV without RPBE)", "signs": "agree"}, "rates": {"about": "By transition-state theory, at kT/h over the highest in free energy of the top and the two sides, with no tunnelling, diffusion or count of equivalent paths. Where two fragments meet, a constant is per site, and is to be multiplied by both coverages. The adsorbate's atoms vibrate harmonically on a rigid slab, with imaginary modes and those under 50 cm⁻¹ raised to that, which understates the entropy of what is loosely bound.", "°C": [200, 300, 400], "forward": {"rev-vdW-DF2_zero_point_change_to_the_top_eV": -0.01, "rev-vdW-DF2_prefactor_over_the_top_at_300_°C_per_s": "3.2e+12", "log10_rate_constant_per_s": {"rev-vdW-DF2": [12.2, 12.2, 12.3], "r²SCAN+rVV10": [12.1, 12.2, 12.2], "optB88-vdW": [12.5, 12.5, 12.5], "RPBE": [12.6, 12.6, 12.6], "range": [0.5, 0.4, 0.4], "range_without_RPBE": [0.4, 0.3, 0.3]}}, "backward": {"rev-vdW-DF2_zero_point_change_to_the_top_eV": -0.01, "rev-vdW-DF2_prefactor_over_the_top_at_300_°C_per_s": "1.9e+12", "log10_rate_constant_per_s": {"rev-vdW-DF2": [5.8, 6.9, 7.7], "r²SCAN+rVV10": [5.4, 6.6, 7.5], "optB88-vdW": [5.2, 6.5, 7.3], "RPBE": [3.2, 4.8, 5.9], "range": [2.6, 2.1, 1.8], "range_without_RPBE": [0.6, 0.4, 0.4]}}, "from_the_gas": {"about": "Of an ideal gas that is trapped at every collision, and then either leaves or takes this step, on 15 sites a nm².", "collisions_per_site_and_s_at_10_Pa": [3400.0, 3100.0, 2900.0], "log10_chance_per_collision": {"rev-vdW-DF2": [0.0, 0.0, 0.0], "r²SCAN+rVV10": [0.0, 0.0, 0.0], "optB88-vdW": [0.0, 0.0, 0.0], "RPBE": [0.0, 0.0, 0.0], "range": [0.0, 0.0, 0.0], "range_without_RPBE": [0.0, 0.0, 0.0]}}}, "in_rev-vdW-DF2": {"apart": {"TiI4*": "Ti to 2 Si and 2 Ti; I to 1 Si and 1 Ti; I to 1 Ti (×3)", "TiI3*": "Ti to 2 Si and 3 Ti; I to 1 Si and 1 Ti; I to 1 Ti (×2)", "I*": "I to 1 Ti"}, "along_the_path": {"before": {"eV_against_the_top_on_the_structures_mesh": -0.01, "parting_Ti1–I5_Å": 2.94, "bonded": "Ti to 3 Si and 2 Ti; I to 1 Si and 1 Ti; I to 1 Ti (×3)"}, "top": {"eV_against_the_top_on_the_structures_mesh": 0.0, "parting_Ti1–I5_Å": 3.2, "bonded": "Ti to 3 Si and 2 Ti; I to 2 Si and 1 Ti; I to 1 Ti (×2); I to 1 Si and 1 Ti"}, "after": {"eV_against_the_top_on_the_structures_mesh": -0.29, "parting_Ti1–I5_Å": 4.67, "bonded": "Ti to 3 Si and 2 Ti; I to 2 Si and 1 Ti (×2); I to 1 Ti (×2)"}}, "at_the_top": {"bonds_to_the_slab_Å": {"Ti1–Si(s)": [2.56, 2.62, 2.95], "Ti1–Ti(s)": [3.25, 3.39], "I2–Si(s)": [2.94, 3.07], "I2–Ti(s)": [3.04], "I3–Ti(s)": [2.77], "I4–Ti(s)": [2.76], "I5–Ti(s)": [2.94], "I5–Si(s)": [3.08]}, "own_bonds_Å": {"Ti1–I2": 2.96, "Ti1–I3": 2.77, "Ti1–I4": 2.78, "Ti1–I5": 3.2}, "bader_charge_e": -0.64, "bader_charges_e": {"Ti1": 1.3, "I2": -0.42, "I3": -0.53, "I4": -0.52, "I5": -0.47}, "work_function_eV": {"clean": 4.38, "with_it": 4.5}, "d_band_centre_of_the_bonded_atoms_when_clean_eV": 1.09, "largest_move_of_a_slab_atom_Å": 0.34, "wavenumbers_cm-1": "8 33 38 48 60 71 73 78 88 88 103 107 152 210 257", "structure_Å": "Ti1 0.00 0.00 1.72; I2 -0.46 2.89 2.17; I3 -0.37 -2.54 2.74; I4 2.56 0.35 2.76; I5 -3.15 0.14 2.22; Si(s) 1.38 -1.37 -0.50; Si(s) -1.26 -0.26 -0.56; Si(s) 0.50 1.54 -0.26; Ti(s) -0.70 -2.66 0.00; Ti(s) 2.89 0.57 0.03; Ti(s) -0.12 4.10 -0.60; Si(s) -2.37 2.85 -0.23; Ti(s) -3.78 0.83 -0.57; Si(s) -3.19 -1.77 -0.20"}}, "doubts": ["Some of these results are doubtful; see the notes after them."], "notes_on_the_results": {"doubts": ["On a rigid slab the saddle has no imaginary mode, so its lowest one is left out of the rates.", "On PET-MAD the molecule broke as it landed in 40 of 112 tries, so it probably also has a faster way to split than this one."]}, "run_times": ["a search for a fragment's poses with the learned potential PET-MAD (77 atoms): 1,646 s on 16 vCPUs (Intel Xeon).", "a search for a step's saddles with the learned potential PET-MAD (77 atoms): 475 s on 16 vCPUs (AMD EPYC).", "rev-vdW-DF2 search for a saddle and its ends in our DFT code, with the learned potential PET-MAD choosing the steps, 2 runs (77 atoms): 244 to 988 s each on 16 vCPUs (AMD EPYC, Intel Xeon).", "rev-vdW-DF2 relaxation of a slab in our DFT code (72 atoms): 31 s on 16 vCPUs (AMD EPYC).", "rev-vdW-DF2 single point on a slab in our DFT code, with a search for lower electronic states, 3 runs (72 to 77 atoms): 14 to 751 s each on 16 vCPUs (AMD EPYC, Intel Xeon).", "r²SCAN+rVV10 single point on a slab in our DFT code, with a search for lower electronic states, 2 runs (72 to 77 atoms): 104 to 109 s each on 16 vCPUs (AMD EPYC).", "optB88-vdW single point on a slab in our DFT code, with a search for lower electronic states, 2 runs (72 to 77 atoms): 31 to 74 s each on 16 vCPUs (AMD EPYC, Intel Xeon).", "RPBE single point on a slab in our DFT code, with a search for lower electronic states, 2 runs (72 to 77 atoms): 40 to 49 s each on 16 vCPUs (Intel Xeon).", "searches for saddles and their ends with a learned potential, and not DFT (77 atoms): 22 s on one shared H100.", "rev-vdW-DF2 force constants of an adsorbate by finite differences in our DFT code (77 atoms): 569 s on 16 vCPUs (AMD EPYC)."]}